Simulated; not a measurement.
{"material": "amorphous Ge₄₆Si₁₇Se₂₇Te₁₀", "nominal_atomic_percent": {"Ge": 46.0, "Se": 27.0, "Si": 17.0, "Te": 10.0}, "how_its_cells_were_made": "A learned potential (a NEP) cooled 6 melts of about 100 atoms (starting temperature 1200 K) at 0.7 K/ps, under 0.3 GPa, and another, PET-MAD, annealed them. VASP, in r²SCAN+rVV10 without spin, then relaxed each glass's atoms and volume at 0 K. The melts were cooled under a load, which was chosen to bring six trial glasses near their measured densities. So fast a quench leaves more disorder than a real glass has, and the composition may really crystallise or unmix.", "cell": "Number 6 of 6. One cell's values scatter about the glass's.", "atoms_in_the_cell": {"Ge": 46, "Se": 27, "Si": 17, "Te": 10}, "structure": {"method": "A learned potential's quench, last relaxed in r²SCAN+rVV10 by our DFT code.", "cubic_cell_side_angstrom": 13.715, "positions_angstrom": {"Ge": [[13.12, 2.36, 13.47], [12.37, 12.99, 10.53], [4.8, 3.42, 6.01], [4.02, 1.81, 2.46], [3.01, 5.66, 0.74], [9.22, 0.7, 3.89], [9.09, 9.04, 3.3], [11.42, 7.48, 9.73], [7.47, 8.04, 4.88], [5.56, 9.57, 3.75], [4.15, 6.21, 8.44], [7.42, 1.14, 11.86], [6.73, 6.19, 3.48], [9.66, 1.92, 1.79], [13.06, 10.85, 0.17], [1.62, 11.26, 13.07], [11.51, 4.96, 9.01], [2.97, 13.46, 13.21], [6.22, 9.35, 6.45], [11.71, 0.73, 1.01], [3.97, 11.16, 4.88], [0.54, 9.22, 6.25], [7.04, 13.28, 3.68], [4.18, 7.82, 6.53], [6.63, 4.07, 0.67], [1.77, 0.83, 5.61], [3.97, 1.46, 4.87], [9.06, 10.55, 11.92], [7.46, 1.73, 0.55], [8.29, 10.03, 8.45], [8.74, 7.7, 1.13], [6.98, 7.14, 11.08], [5.17, 7.7, 2.08], [6.19, 2.93, 10.7], [10.35, 4.17, 2.83], [5.28, 13.17, 5.41], [0.06, 8.66, 3.69], [6.76, 2.33, 6.93], [4.74, 5.03, 4.19], [8.38, 5.36, 1.82], [9.77, 3.1, 9.3], [9.97, 8.49, 12.86], [6.23, 4.92, 12.11], [3.32, 7.05, 4.33], [2.64, 8.1, 1.54], [11.67, 12.7, 12.94]], "Se": [[12.64, 10.78, 7.12], [10.14, 11.07, 9.9], [9.57, 6.64, 11.37], [0.19, 2.55, 5.82], [4.96, 12.28, 0.73], [13.59, 3.79, 9.51], [6.73, 10.58, 11.54], [11.22, 8.3, 4.54], [12.2, 7.09, 1.45], [9.39, 12.21, 13.55], [1.8, 0.99, 1.86], [6.59, 8.34, 0.21], [2.05, 11.27, 3.4], [7.45, 12.94, 8.74], [0.61, 7.55, 8.03], [9.13, 11.11, 6.32], [13.66, 7.21, 12.02], [9.73, 1.67, 11.27], [11.52, 4.11, 12.78], [8.68, 4.14, 4.74], [12.25, 10.92, 2.44], [1.79, 13.59, 7.84], [0.83, 4.24, 0.83], [11.19, 13.32, 4.73], [3.18, 9.46, 13.22], [9.81, 7.99, 7.75], [2.71, 3.45, 11.63]], "Si": [[10.8, 9.61, 6.44], [3.89, 5.37, 12.18], [6.54, 12.76, 10.86], [5.83, 0.4, 1.73], [1.04, 3.86, 7.54], [13.0, 5.64, 13.57], [1.08, 13.34, 3.61], [12.53, 13.15, 2.9], [4.5, 4.12, 1.94], [5.74, 0.26, 7.61], [3.4, 3.96, 7.92], [7.45, 3.55, 8.84], [3.74, 0.52, 8.9], [12.33, 8.59, 13.35], [3.96, 2.68, 9.84], [8.82, 2.12, 5.76], [0.18, 5.8, 6.65]], "Te": [[7.39, 11.02, 2.43], [4.02, 12.39, 10.61], [2.9, 10.14, 7.15], [10.54, 1.44, 7.46], [11.51, 5.15, 6.38], [6.88, 6.0, 8.4], [0.87, 5.98, 4.25], [0.46, 10.9, 10.68], [0.59, 0.93, 11.64], [3.52, 7.41, 10.66]]}}, "density": {"method": "The volume that VASP's r²SCAN+rVV10 gave after the learned potential's quench.", "known_error": "It was about 4% under the measured density in 32 chalcogenide glasses and films.", "g_per_cm3": 4.65}, "thermal_conductivity": {"method": "Calculated by the harmonic theory of Allen and Feldman, in r²SCAN+rVV10 without spin, by our plane-wave PAW DFT code. That relaxed the cell's atoms again at its volume, to 0.003 eV/Å, and found its force constants by perturbation theory, at 300 eV and Γ. They were interpolated to 4×4×4 wavevectors, with the long-ranged forces of the Born charges. A mode's diffusivity sums its couplings to the others by the heat flux, and we gave that sum's delta function a Gaussian's standard deviation of 0.49 meV, which is four spacings of the lower half of the modes. The modes have Bose–Einstein statistics, and the structure is frozen at every temperature. Anharmonicity, the long free paths of sound waves, any electrons' heat and a film's interfaces are left out.", "known_error": "It usually reads low, and it failed its check on changes. For about 35 chalcogenide glasses and films at room temperature, it gave a median of about 0.75 of the measured value, and 0.6 to 1.15 for eight in ten. Most bulk selenides read about 0.7, as did Ge₂Sb₂Te₅, the best-measured film, while one laboratory's films and two Te-rich glasses mostly read high. It followed the changes among bulk Ge–Ga–Se glasses, but among like tellurides it did worse than assuming none. Other temperatures are unchecked, and many such glasses soften or crystallise below 600 K.", "at_300_k_w_per_m_k": 0.221, "along_x_y_and_z_at_300_k_w_per_m_k": [0.225, 0.228, 0.211], "by_temperature_w_per_m_k": {"100 K": 0.193, "150 K": 0.209, "200 K": 0.216, "250 K": 0.219, "300 K": 0.221, "400 K": 0.223, "500 K": 0.224, "600 K": 0.225}}, "dielectric_response": {"method": "Perturbation theory in r²SCAN+rVV10 by our DFT code, on one shifted k-point, with the ions' part from the harmonic modes at Γ. One soft mode can dominate that part in a cell.", "known_error": "These weren't checked against measurements, and defect levels in a quenched cell's gap can inflate them. In 99 chalcogenide cells the electronic constant was a median 6% above that of a method in VASP, and the static one 9%. In this cell, the program warned that the k-points may be too few for this response.", "electronic_dielectric_constant": 15.2, "static_dielectric_constant": 26.3, "mean_born_charges_e": {"Ge": 1.04, "Se": -2.08, "Si": 1.23, "Te": -1.22}}, "run_times": ["r²SCAN+rVV10 relaxation, perturbation theory with a field and Allen–Feldman sums in our DFT code (100 atoms): 783 s on 16 vCPUs (AMD EPYC)."]}